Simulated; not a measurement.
{"formula": "K2LiCu3F12", "space_group": "C2", "property": "band gap", "method": {"name": "HSE06, without phonons or spin–orbit coupling", "program": "dft", "known_error": "In our tests on 44 magnetic insulators of 3d metals, HSE06 missed the measured gap, mostly an edge of absorption, by 0.7 eV on average, and was usually too wide."}, "notes": ["Whether the gap is direct is judged in the zone of the magnetic cell, which is twice as large as the crystal's primitive cell and folds its bands.", "Excitations within a partly filled d shell can absorb light far below this gap.", "The remaining notes are on the crystal's structure and ground state.", "r²SCAN can choose the wrong magnetic order, or give one to a crystal that really has none."], "caution": "The crystal's structure or ground state is in some doubt; see the notes after the results.", "structure": {"cell": {"a": 12.087, "b": 7.116, "c": 7.142, "beta": 125.26}, "sites": [["K", "4c", 0.1384, 0, 0.3724], ["Li", "2a", 0, 0.5729, 0], ["Cu", "2b", 0, 0.5845, 0.5], ["Cu", "4c", 0.2497, 0.3323, 0.0031], ["F", "4c", 0.0859, 0.5908, 0.3531], ["F", "4c", 0.1158, 0.7892, 0.68], ["F", "4c", 0.121, 0.3936, 0.6914], ["F", "4c", 0.1277, 0.7843, 0.066], ["F", "4c", 0.1333, 0.3761, 0.085], ["F", "4c", 0.1836, 0.0832, 0.9325]], "relaxed_in": "r²SCAN", "starting_structure": "a calculated one from the Alexandria database"}, "values": {"band_gap_eV": 3.02, "gap_type": "indirect", "least_direct_gap_eV": 3.07}, "ground_state": {"method": "r²SCAN", "program": "dft", "energy_above_hull_meV_per_atom": 25, "band_gap_eV": 1.01, "magnetic_order": "antiferromagnetic"}, "notes_on_the_results": {"notes": ["The remaining notes are on the crystal's structure and ground state.", "The crystal's relaxation began in space group R-3m with 18 atoms in the primitive cell, and didn't keep that symmetry.", "In rougher runs, whose k-points may differ, another magnetic order lies only 0.6 meV per Cu above the one that is given, and has a gap in r²SCAN that is about 0.4 eV narrower.", "A non-collinear magnetic order, of which none was calculated, is likely to be lower."]}, "run_times": {"this_property": ["HSE06 single point with band energies (36 atoms, 18 k-points, bands at 6 k-points, spin-polarised): 82 s on 32 vCPUs (Intel Xeon)."]}}